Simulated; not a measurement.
{"formula": "VFe2Ni9", "space_group": "P4/mmm", "property": "altermagnetism and spin splitting", "method": {"name": "r²SCAN", "program": "dft", "known_error": "Its classing of a given order agreed with a second analysis for all 137 antiferromagnets in our tests, so it is as sure as the calculated order and structure."}, "notes": ["These values belong to the calculated collinear order, which may well not be the real one, and another order would have others.", "The remaining notes are on the crystal's structure and ground state.", "r²SCAN puts the magnetic metals Cr, Fe and Co too low in energy beside many of their compounds, so one that has been made can seem unstable, most of all where that element is among its competing phases.", "r²SCAN can give a metal moments that are too large, or that the real one lacks, and can choose the wrong order."], "caution": "The crystal's structure or ground state is in some doubt; see the notes after the results.", "structure": {"cell": {"a": 3.514, "c": 10.557}, "sites": [["V", "1a", 0, 0, 0], ["Fe", "2g", 0, 0, 0.3351], ["Ni", "1c", 0.5, 0.5, 0], ["Ni", "2e", 0, 0.5, 0.5], ["Ni", "2h", 0.5, 0.5, 0.333], ["Ni", "4i", 0, 0.5, 0.1656]], "relaxed_in": "r²SCAN", "starting_structure": "a calculated one from the Alexandria database"}, "values": {"is_altermagnet": false, "largest_spin_moment_within_a_sphere_μB": 3.25}, "ground_state": {"method": "r²SCAN", "program": "dft", "energy_above_hull_meV_per_atom": 19, "magnetic_order": "antiferromagnetic", "kind_of_order_is_decided_in_this_method": false}, "notes_on_the_results": {"notes": ["In the calculated order, spins are parallel out to 6.58 Å, and opposed in 1/5 of the Ni3–Ni3 pairs at 7.03 Å and in all of the Fe–Fe pairs at 7.08 Å. That leaves out the Ni atoms with smaller moments. An element's sites are numbered as they come in the structure. The real crystal's pattern can be another.", "It isn't an altermagnet, since a translation takes one spin's atoms to the other's, which makes the two spins' bands the same at every k-point. None of the orders that were searched is one.", "The remaining notes are on the crystal's structure and ground state.", "The magnetic order is undecided, since the lowest states are too close to rank with confidence."]}}